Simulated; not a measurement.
{"formula": "Nb2V2C3", "space_group": "C2/m", "property": "plasma frequency and Fermi velocity", "method": {"name": "r²SCAN", "program": "The DFT code and BoltzTraP2 26.3.1", "known_error": "In our tests on 28 metals, its plasma frequencies missed the measured ones by 13% in the median and were mostly too high, most of all in the magnets Fe and FeSn, at 1.7 and 2.6 times the measured."}, "notes": ["BoltzTraP2 interpolated the bands from 704 irreducible k-points. The sums over the Fermi surface are at 300 K, without spin–orbit coupling. The plasma frequency is Drude's, unscreened. All electrons are taken to have one mean free path λ, which isn't calculated. Correlations that make electrons heavier are left out."], "structure": {"cell": {"a": 10.388, "b": 3.073, "c": 5.219, "beta": 106.64}, "sites": [["Nb", "4i", 0.3832, 0, 0.1432], ["V", "4i", 0.1475, 0, 0.3489], ["C", "2a", 0, 0, 0], ["C", "4i", 0.2477, 0, 0.7442]], "relaxed_in": "r²SCAN", "starting_structure": "a calculated one from the Alexandria database"}, "values": {"plasma_frequency_eV": 4.19, "rms_fermi_velocity_1e5_m_per_s": 3.95, "resistivity_times_mean_free_path_1e-16_ohm_m2": 11.8, "lowest_plasma_frequency_eV": 3.62, "highest_plasma_frequency_eV": 4.49, "resistivity_times_mean_free_path_along_best_axis_1e-16_ohm_m2": 10.6, "resistivity_times_mean_free_path_along_worst_axis_1e-16_ohm_m2": 14.9}, "ground_state": {"method": "r²SCAN", "program": "dft", "energy_above_hull_meV_per_atom": 5, "magnetic_order": "none"}, "notes_on_the_results": {"notes": ["The plasma frequency is 4.49 eV along b, 4.41 at 3° from a and 3.62 at 3° from the normal to the ab plane, with a root mean square of 4.19.", "The resistivity times λ is 10.6 × 10⁻¹⁶ Ω m² at 12° from a, 10.7 along b and 14.9 at 12° from the normal to the ab plane, with a harmonic mean of 11.8."]}, "run_times": {"this_property": ["r²SCAN single point with band energies, 3 runs (7 atoms, 600 k-points): from 7 s (bands at 320 k-points) to 11 s (bands at 704 k-points) on 16 vCPUs (AMD EPYC), summing to 26 s.", "BoltzTraP2, band interpolation and Boltzmann transport, 2 runs (7 atoms, 4 bands): 4 s (262 irreducible k-points) and 6 s (704 irreducible k-points) on 4 vCPUs (AMD EPYC).", "Together these used 7.6 vCPU-minutes."]}}